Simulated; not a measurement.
{"formula": "CaCuP2O7", "space_group": "P2_1/c", "property": "the electronic and static permittivities, Born charges and optical vibrations at Γ", "method": {"name": "the dielectric response, starting from the crystal as relaxed in B3LYP", "program": "our DFT code", "run_in": "B3LYP", "as_run": ["Our DFT code calculated the response to a field and the vibrations at Γ by perturbation theory in B3LYP, for the relaxed crystal, in its magnetic order. The force constants come from a coarser k-mesh than usual, on which soft polar vibrations come out too soft."], "by_quantity": ["birefringence: B3LYP, of the electrons alone, at long wavelengths; in size", "refractive index: B3LYP, of the electrons alone, at long wavelengths"], "in_general": "Perturbation theory gives the electronic permittivity and, except in most magnets, the Born charges. Where it can't take the ground state's functional, another stands in. Harmonic vibrations give the ions' part. Against measurements, r²SCAN's electronic permittivity was typically 5% off (HSE06's 2%), at worst 31% high or 66% low, and the top frequency 3%. Across 120 crystals, r²SCAN's static permittivity was typically 4% off below 20, and 21% above. Our DFT code gives the electrons' response and force constants. A repeat uses VASP. Our own scripts take slopes where runs give only forces or Berry phases, impose symmetry and sum rules, find the modes, and apply Gonze and Lee's formulas."}, "notes": ["Our DFT code calculated the response to a field and the vibrations at Γ by perturbation theory in B3LYP, for the relaxed crystal, in its magnetic order. The force constants come from a coarser k-mesh than usual, on which soft polar vibrations come out too soft."], "values": {"electronic_permittivity": 2.81, "static_permittivity": 7.9, "refractive_index": 1.678, "birefringence": 0.074, "lowest_optical_vibration_at_Γ_in_cm⁻¹": 70, "highest_vibration_at_Γ_without_the_longitudinal_shift_in_cm⁻¹": 1191, "highest_vibration_at_Γ_with_the_longitudinal_shift_in_cm⁻¹": 1204}, "structure": {"cell": {"a": 5.289, "b": 8.143, "c": 13.475, "beta": 110.66}, "sites": [["Ca", "4e", 0.0196, 0.1855, 0.2303], ["Cu", "4e", 0.3158, 0.6408, 0.6098], ["P", "4e", 0.3239, 0.2045, 0.0173], ["P", "4e", 0.4182, 0.0266, 0.6689], ["O", "4e", 0.1126, 0.1984, 0.9079], ["O", "4e", 0.1901, 0.0418, 0.7118], ["O", "4e", 0.2485, 0.1016, 0.0985], ["O", "4e", 0.3197, 0.1069, 0.5539], ["O", "4e", 0.3261, 0.6184, 0.7628], ["O", "4e", 0.3854, 0.6675, 0.4749], ["O", "4e", 0.4981, 0.6489, 0.1569]], "relaxed_in": "B3LYP", "starting_structure": "a measured one from the Crystallography Open Database"}, "notes_on_the_results": {"notes": ["Electronic permittivity ε∞, with the ions held: 2.90 along b, and from 2.65 to 2.89 in the plane of a and c, with a mean of 2.81. Well below the gap and above the vibrations, the mean gives a refractive index of 1.678, and the birefringence is 0.074.", "Born charges in e, as means over directions, with their range over an element's sites: Ca +2.53, Cu +2.15, P +3.64 to +3.68, O −1.84 to −1.63.", "Static permittivity, with the ions free and the cell held: 7.95 along b, and from 7.34 to 8.47 in the plane of a and c, with a mean of 7.92. Of the 5.10 that the ions add to the mean, 0.66 comes from the vibration at 177 cm⁻¹ (kinetic energy 31% O, 30% Cu, 29% Ca and 10% P) and 0.48 from that at 171 cm⁻¹ (42% Ca, 38% O and 12% Cu). The lowest vibration that adds 0.1 or more is at 122 cm⁻¹ (44% O, 29% Ca, 15% Cu and 11% P), and adds 0.30. The polar vibrations' mean frequency, weighted by what each adds and taken over inverse squares, is 197 cm⁻¹. That leaves out those under 122 cm⁻¹, which together add only 0.07.", "Optical vibrations at Γ, without the longitudinal shift, run from 70 to 1191 cm⁻¹, and number 129. The lowest one's kinetic energy is 39% O, 23% Ca, 22% Cu and 15% P, and the highest one's 56% O and 43% P. With the field that a long polar wave brings, the highest frequency in any direction is 1204 cm⁻¹."]}, "run_times": {"this_calculation": ["Our DFT code, B3LYP DFPT Γ-point phonons with their ground state (44 atoms, 6 k-points, spin-polarised): 6.1 h on 32 vCPUs (Intel Xeon).", "Our DFT code, B3LYP single point (44 atoms, 12 k-points, spin-polarised): 2.4 min on 16 vCPUs (Intel Xeon).", "Our DFT code, B3LYP DFPT permittivity and Born charges with their ground state (44 atoms, 12 k-points, spin-polarised): 38 min on 32 vCPUs (Intel Xeon).", "Together these used 217 vCPU-hours."]}}